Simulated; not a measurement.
{"formula": "VIrGe", "space_group": "F-43m", "property": "orbital make-up of the electronic states", "method": {"name": "r²SCAN, with Löwdin's projections of the states", "program": "our DFT code", "known_error": "In our tests on 61 crystals, our DFT code and VASP agreed within 0.05 eV on a centre and 1 point on a share nine times in ten, but another choice of orbitals often changes a share by 10 to 60% of itself, and typically moves a centre by 0.1 eV, or by 0.3 for an early metal's d and 0.7 for a metal's p."}, "notes": ["Our DFT code projects the states on free atoms' orbitals, made orthogonal by Löwdin's method, and our own script averages over energy, so counts and shares are approximate.", "A shell's centre is the mean energy of the middle 80% of its filled states, over all its element's atoms, and its marks are the means around their 10% and 90% points. Its count includes its share of the bonds, so a formally empty shell has one too.", "Energies are from the valence-band top, and states are counted down to −12 eV, or −17 for V 3d, Ge 4s and Ge 4p. A shell may have gaps between its marks, so its centre is a mean and needn't be a level. Weight in a distant band can pull a mark far out, and the centre too.", "The shares of the highest filled and the lowest empty state are means over any states that are degenerate with them. Those within 0.3 eV can differ, since a flatter band nearby can outweigh that state.", "The rest of the states lies in shells that aren't named, such as most elements' outer s, or in no orbital, as between the atoms. Most metals' empty p shells aren't projected on, so their neighbours' counts and shares take in part of that weight.", "These states are calculated without spin–orbit coupling, which would split Ir 5d.", "The remaining notes are on the crystal's structure and ground state.", "In an intermetallic compound, boride, carbide or silicide of a transition metal, the gap in r²SCAN can be too wide as well as too narrow."], "values": {"filled_shells": {"V 3d": {"electrons_per_atom": 3.8, "centre_eV": -1.68, "lower_mark_eV": -4.6, "upper_mark_eV": -0.4}, "Ir 5d": {"electrons_per_atom": 8.0, "centre_eV": -3.34, "lower_mark_eV": -5.1, "upper_mark_eV": -1.7}, "Ge 4s": {"electrons_per_atom": 1.4, "centre_eV": -9.02, "lower_mark_eV": -10.3, "upper_mark_eV": -3.6}, "Ge 4p": {"electrons_per_atom": 3.1, "centre_eV": -3.34, "lower_mark_eV": -5.6, "upper_mark_eV": -0.5}}, "shares_within_0.3_eV_of_the_valence_band_top_percent": {"V 3d": 49, "Ir 5d": 24, "Ge 4p": 21, "the rest": 6}, "shares_within_0.3_eV_of_the_conduction_band_bottom_percent": {"V 3d": 92, "Ge 4p": 4, "Ir 5d": 2, "the rest": 2}, "shares_of_the_highest_filled_state_percent": {"V 3d": 48, "Ir 5d": 31, "Ge 4p": 14, "the rest": 7}, "shares_of_the_lowest_empty_state_percent": {"V 3d": 98, "the rest": 2}}, "structure": {"cell": {"a": 5.797}, "sites": [["V", "4a", 0, 0, 0], ["Ir", "4c", 0.25, 0.25, 0.25], ["Ge", "4b", 0.5, 0.5, 0.5]], "relaxed_in": "r²SCAN", "starting_structure": "a calculated one from the Alexandria database"}, "ground_state": {"method": "r²SCAN", "program": "our DFT code", "energy_above_hull_meV_per_atom": 0, "magnetic_order": "none"}, "run_times": {"this_property": ["Our DFT code, r²SCAN single point with density of states (3 atoms, 9×9×9 k-mesh, 17×17×17 k-mesh for the density of states): 9 s on 4 vCPUs (AMD EPYC)."]}}